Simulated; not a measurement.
{"step": "CH3N(C)CH3* → CH3N(C)CH2* + H*", "face": "CoAl(110)", "about": "Part of a network of reactions for the thermal atomic layer deposition of CoAl on itself. The slab was cut from the crystal at rev-vdW-DF2's lattice (a = 2.839 Å), and is 6.2 Å thick, with its lowest 50% of atoms held and Al and Co outermost. It's the face that NiAl and RhAl have lowest in rev-vdW-DF2, and its surface energy is 5% above that of CoAl's own lowest, (210), at the middle of the film's range of chemical potentials. In rev-vdW-DF2's tests of this slab with Cl, CO and an adatom, a finer k-mesh than the energies' moved an energy of adsorption by up to 0.02 eV (0.8%), a wider cell (where the site was the same) by 0.006 eV (0.3%), and more held layers by 0.04 eV (1.9%), where the percentages are of those energies' mean size. The clean slab has no moment in rev-vdW-DF2, but r²SCAN+rVV10 has a magnetic state that is 41 meV an atom lower, which isn't used.", "method": "Plane-wave PAW DFT in our DFT code. rev-vdW-DF2 made the structures and vibrations, from starts that learned potentials proposed, and r²SCAN+rVV10, optB88-vdW and RPBE are single points on those structures. optB88-vdW is close kin to rev-vdW-DF2, so their agreement shows little, and RPBE has no dispersion, so it binds large fragments too weakly. A star marks what is adsorbed. Each fragment is alone in its cell on a clean face, where a film that grows is crowded and rough. Energies are electronic, with no zero-point energy unless they say so. The slab is Al32Co32, with its lowest 32 atoms held, in a cell of 0.91 nm² by 22.5 Å, with a dipole correction. Its k-mesh is 2×2 shifted for structures and 3×3 shifted for energies, which are extrapolated from a Gaussian smearing of 0.2 eV. Each energy had a search for lower electronic states. rev-vdW-DF2's also tested for a magnet, and the other methods have spin only where it found one. Wavenumbers are with the slab held still, so by the reduced mass the stretch of a bond to one of its atoms is too low, by up to about half where that atom is much the lighter. Reactants and products are each at their lowest found, and apart, from runs that aren't among those timed here. Atoms count as bonded within 1.22 times the sum of their covalent radii plus 0.1 Å, and hollows of different stacking aren't told apart.", "search": "The learned potential PET-MAD began 18 scans and 40 guesses with the bonds half made, and refined the lowest, which it also tried at 24 other places. Another learned potential climbed from 32 copies of the lowest tops. DFT tried 1 of the lowest paths, and a lower one may exist. Moves between sites and conformers are taken to be faster than the step. One calculator jumped between all these structures, which is the likely cause of any warning on its trajectory's energy.", "known_errors": ["Against 15 barriers of small molecules on Ru, Rh, Ir and NiAl, derived from measurements (three are those of functionals that match molecular beams, one of them RPBE), the mean absolute error was 0.41 eV (46% of the mean size) in rev-vdW-DF2, 0.50 (55%) in r²SCAN+rVV10, 0.35 (39%) in optB88-vdW and 0.16 (18%) in RPBE. On average rev-vdW-DF2 put the 7 from the gas 0.56 eV (77%) too low, the 5 splittings on the surface 0.29 eV (31%) too low and the 3 recombinations 0.28 eV (22%) too high. In rev-vdW-DF2, 29 differences between them of over 0.2 eV (0.87 on average) were 58% off, and 86% had the right sign. So rev-vdW-DF2 missed our pass mark (0.2 eV and 25%, with differences under 50% off and 85% right in sign). RPBE met it. Trends between faces are barely tested. No measured case had a halogen, a precursor or a large ligand, or was on Mo or a silicide.", "A random 162 steps were searched again on PET-MAD alone, about three times as hard and from another seed. In rev-vdW-DF2 its top was over 0.1 eV lower (about 14% of a typical barrier) in 24, and that much higher in 11. Only 10 of the lower ones were converged saddles that lead to the products, and those were at most 0.5 eV lower.", "As a test of the program alone, VASP made r²SCAN+rVV10 single points on the same structures for 1099 steps of smaller fragments without spin. Its barriers differed from our DFT code's by a mean 0.004 eV (0.6% of their mean size), and by at most 0.03."], "outcome": "The top is a saddle that was converged on DFT's forces, with a negative curvature along its mode. DFT relaxations from its two sides gave the structures before and after it. Those could stop at 0.05 eV/Å, so either may be a shelf and no true minimum.", "top_above_the_reactants_eV": {"rev-vdW-DF2": 1.37, "r²SCAN+rVV10": 1.38, "optB88-vdW": 1.49, "RPBE": 1.55, "range": "0.18 eV, 12% of their mean size (0.12 eV without RPBE)"}, "reaction_energy_eV": {"rev-vdW-DF2": 0.31, "r²SCAN+rVV10": 0.26, "optB88-vdW": 0.41, "RPBE": 0.49, "range": "0.23 eV, 63% of their mean size (0.15 eV without RPBE)", "signs": "agree"}, "rates": {"about": "By transition-state theory, at kT/h over the highest in free energy of the top and the two sides, with no tunnelling, diffusion or count of equivalent paths. Where two fragments meet, a constant is per site, and is to be multiplied by both coverages. The adsorbate's atoms vibrate harmonically on a rigid slab, with imaginary modes and those under 50 cm⁻¹ raised to that, which understates the entropy of what is loosely bound.", "°C": [200, 300, 400], "forward": {"rev-vdW-DF2_zero_point_change_to_the_top_eV": -0.18, "rev-vdW-DF2_prefactor_over_the_top_at_300_°C_per_s": "5.0e+12", "log10_rate_constant_per_s": {"rev-vdW-DF2": [-0.1, 2.2, 3.8], "r²SCAN+rVV10": [-0.1, 2.2, 3.8], "optB88-vdW": [-1.3, 1.2, 3.0], "RPBE": [-2.0, 0.7, 2.5], "range": [1.9, 1.5, 1.3], "range_without_RPBE": [1.2, 1.0, 0.8]}}, "backward": {"rev-vdW-DF2_zero_point_change_to_the_top_eV": -0.01, "rev-vdW-DF2_prefactor_over_the_top_at_300_°C_per_s": "1.3e+13", "log10_rate_constant_per_s": {"rev-vdW-DF2": [1.8, 3.8, 5.2], "r²SCAN+rVV10": [1.3, 3.4, 4.9], "optB88-vdW": [1.7, 3.7, 5.2], "RPBE": [1.8, 3.8, 5.3], "range": [0.5, 0.4, 0.4], "range_without_RPBE": [0.5, 0.4, 0.3]}}}, "in_rev-vdW-DF2": {"apart": {"CH3N(C)CH3*": "C to 2 Al and 2 Co", "CH3N(C)CH2*": "C to 2 Al and 2 Co; C to 1 Co", "H*": "H to 2 Co"}, "along_the_path": {"before": {"eV_against_the_top_on_the_structures_mesh": -1.42, "parting_C7–H8_Å": 1.1, "bonded": "C to 2 Al and 2 Co"}, "top": {"eV_against_the_top_on_the_structures_mesh": 0.0, "parting_C7–H8_Å": 1.44, "bonded": "C to 2 Al and 2 Co; C to 1 Co; H to 1 Co"}, "after": {"eV_against_the_top_on_the_structures_mesh": -0.5, "parting_C7–H8_Å": 2.2, "bonded": "C to 2 Al and 2 Co; C to 1 Co; H to 1 Al and 2 Co"}}, "at_the_top": {"bonds_to_the_slab_Å": {"C1–Co(s)": [1.76, 1.95], "C1–Al(s)": [2.45, 2.46], "C7–Co(s)": [2.23], "H8–Co(s)": [1.6]}, "own_bonds_Å": {"C1–N2": 1.33, "N2–C3": 1.45, "N2–C7": 1.46}, "bader_charge_e": -0.7, "bader_charges_e": {"C1": -0.18, "N2": -1.14, "C3": 0.34, "C7": 0.18}, "work_function_eV": {"clean": 5.0, "with_it": 3.76}, "d_band_centre_of_the_bonded_atoms_when_clean_eV": -0.72, "largest_move_of_a_slab_atom_Å": 0.3, "wavenumbers_cm-1": "963i 54 77 98 143 169 252 265 359 390 525 618 838 868 1059 1083 1123 1170 1186 1374 1387 1423 1432 1547 1657 2920 2929 2982 2985 3039", "structure_Å": "C1 0.00 0.00 1.20; N2 -0.30 -0.43 2.42; C3 0.10 0.15 3.69; H4 0.65 1.08 3.47; H5 -0.79 0.39 4.29; H6 0.75 -0.54 4.24; C7 -1.09 -1.65 2.30; H8 -1.71 -2.23 1.14; H9 -0.53 -2.52 2.66; H10 -2.05 -1.55 2.83; Al(s) -1.82 1.06 -0.05; Al(s) 1.62 -1.37 -0.05; Co(s) 0.66 0.93 -0.14; Co(s) -0.92 -1.32 0.10"}}, "run_times": ["a search for a fragment's poses with the learned potential PET-MAD (74 atoms): 639 s on 16 vCPUs (AMD EPYC).", "a search for a step's saddles with the learned potential PET-MAD (74 atoms): 811 s on 16 vCPUs (AMD EPYC).", "rev-vdW-DF2 search for a saddle and its ends in our DFT code, with the learned potential PET-MAD choosing the steps (74 atoms): 373 s on 16 vCPUs (AMD EPYC).", "rev-vdW-DF2 relaxation of a slab in our DFT code (64 atoms): 17 s on 16 vCPUs (AMD EPYC).", "rev-vdW-DF2 single point on a slab in our DFT code, with a search for lower electronic states, 3 runs (64 to 74 atoms): 11 to 439 s each on 16 vCPUs (AMD EPYC).", "r²SCAN+rVV10 single point on a slab in our DFT code, with a search for lower electronic states, 2 runs (64 to 74 atoms): 62 to 289 s each on 16 vCPUs (AMD EPYC, Intel Xeon).", "optB88-vdW single point on a slab in our DFT code, with a search for lower electronic states, 2 runs (64 to 74 atoms): 23 to 37 s each on 16 vCPUs (AMD EPYC).", "RPBE single point on a slab in our DFT code, with a search for lower electronic states, 2 runs (64 to 74 atoms): 15 to 35 s each on 16 vCPUs (AMD EPYC).", "searches for saddles and their ends with a learned potential, and not DFT (74 atoms): 28 s on one shared H100.", "rev-vdW-DF2 force constants of an adsorbate by finite differences in our DFT code, 2 runs (74 atoms): 376 to 409 s each on 16 vCPUs (AMD EPYC)."]}